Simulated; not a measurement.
{"formula": "Li2YNpF8", "space_group": "I-4", "property": "magnetic ground state among collinear orders", "method": {"name": "r²SCAN+U (U = 1 eV on Np)", "program": "dft", "known_error": "Our tests don't give its error for the magnetic order of a compound of Np or Pu, and it can choose the wrong order, or give one to a crystal that really has none."}, "notes": ["The moments are spins alone, and a site's is that within a sphere whose radius is about 0.4 of its atom's shortest bond.", "The values with spin–orbit coupling rest on a further run, with no atom moved and the spins started along c. All the others leave it out. A small change in an actinide's spin doesn't show that the coupling matters little.", "The moments on neptunium are the spins alone, without the orbital moment, which opposes the spin and is usually as large or larger. The real moments on neptunium, and their order, may be quite different, or they may vanish.", "With spin–orbit coupling a gap in r²SCAN+U is usually too narrow, so it needn't be nearer the real one than the gap without."], "caution": "Some of these results are doubtful; see the notes after them.", "values": {"magnetic_order": "ferromagnetic", "kind_of_order_is_decided_in_this_method": false, "net_moment_μB_per_formula_unit": 4.0, "magnetisation_T": 0.31, "site_moments_μB": {"Np": 3.49}, "with_spin_orbit": {"sizes_of_spin_moments_μB": {"Np": 3.37}, "net_spin_moment_μB_per_formula_unit": 3.88}, "without_it_on_the_same_k_points": {"sizes_of_spin_moments_μB": {"Np": 3.49}, "net_spin_moment_μB_per_formula_unit": 4.0}, "list_of_orders": [{"order": "parallel spins", "energy_meV_per_magnetic_atom": 0}, {"order": "spins opposed in all of the Np–Np pairs at 5.20 Å, none at 5.26 Å and half at 6.67 Å", "energy_meV_per_magnetic_atom": 0.1}, {"order": "spins opposed in all of the Np–Np pairs at 5.20 Å, all at 5.26 Å and none at 6.67 Å", "energy_meV_per_magnetic_atom": 0.1}, {"order": "spins opposed in all of the Np–Np pairs at 5.20 Å, all at 5.26 Å and all at 6.67 Å", "energy_meV_per_magnetic_atom": 0.1}]}, "structure": {"cell": {"a": 5.23, "c": 11.136}, "sites": [["Li", "2a", 0, 0, 0], ["Li", "2c", 0, 0.5, 0.25], ["Y", "2b", 0, 0, 0.5], ["Np", "2d", 0, 0.5, 0.75], ["F", "8g", 0.1485, 0.2233, 0.3353], ["F", "8g", 0.1691, 0.7232, 0.9243]], "relaxed_in": "r²SCAN+U (U = 1 eV on Np)", "starting_structure": "a calculated one from the Alexandria database"}, "ground_state": {"method": "r²SCAN+U", "program": "dft", "energy_above_hull_meV_per_atom": 31}, "notes_on_the_results": {"notes": ["By their coarse meshes of k-points, the list's energies can be several meV off.", "The lowest orders that were compared lie within 1 meV per magnetic atom of each other, so in this method the crystal would order only below about 10 K, if at all, unless other pairs of spins couple more strongly.", "The magnetic order is undecided, since the lowest states are too close to rank with confidence. One of them has opposed spins and no net moment, and the values are for another.", "This is the lowest state found from six collinear starts. The list's distances and energies, per Np, are from rougher runs with fewer k-points, on the structure relaxed from parallel spins. With the full k-points, and relaxed only where that promised a gain, the best other state lies within 0.1 meV per Np of it. The list leaves out further states, from +0.1 up.", "An order of the f orbitals strains the crystal by up to 0.8% and shifts atoms by up to 0.04 Å, which is averaged out in the structure that is given.", "The electrons with a U may settle in several states, and this is the lowest that a search found in this cell. The orbitals with a U have less symmetry than the starting structure, and the atoms were free to follow. A run that starts from free atoms' orbitals, with high parallel spins, ends instead in another insulating state. That lies 11 meV per atom above the lowest state that a search of the orbitals finds, with both on a starting guess that a learned potential had relaxed and DFT hadn't."]}}